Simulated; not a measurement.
{"formula": "KGdNiO3", "space_group": "Cmcm", "property": "Mössbauer parameters", "of": {"nucleus": "155Gd"}, "method": {"name": "r²SCAN", "program": "dft", "known_error": "In our tests its isomer shifts missed 17 measured ones by 0.02 mm/s on average, of a range of 0.7."}, "notes": ["The parameters are for atoms at rest. Velocities are for the γ ray of 86.5 keV. They are calculated without the U, on the structure and in the magnetic order that r²SCAN+U gave. The coupling is eQVzz, for the ground level's tabulated quadrupole moment Q of +1270 mb (Stone, IAEA, INDC(NDS)-0833, 2021).", "The isomer shift is against a source in SmPd₃, from the density at the nucleus by a straight line that is fitted to the measured shifts of 17 sites. Thirteen of those sites are in closely related silicides, and none is in an oxide. In our tests on three metals, Vzz was 0.4 to 1.6 times the measured one.", "Spin–orbit coupling is left out, which can move the gradients at and beside Gd. In our tests it moved some heavy elements' by next to nothing, and Bi's in Bi₂Se₃ by over half.", "The gradients are those of the magnetic state, whose order, uneven filling of the orbitals or slight distortion can give a site a gradient or an asymmetry that the structure's symmetry forbids.", "The remaining notes are on the crystal's structure and ground state.", "In our tests on oxides, the gap in r²SCAN with a U missed measured ones by 0.5 eV on average, and was about as often too wide as too narrow.", "r²SCAN+U can choose the wrong magnetic order, or give one to a crystal that really has none."], "caution": "The crystal's structure or ground state is in some doubt; see the notes after the results.", "values": {"sites": {"Gd": {"isomer_shift_mm_per_s": 0.5, "quadrupole_coupling_mm_per_s": 9.27, "Vzz_1e21_V_per_m2": 21.1, "asymmetry": 0.61, "Vzz_axis": "at 69° to its shortest bond (to O)"}}}, "structure": {"cell": {"a": 3.515, "b": 12.112, "c": 9.333}, "sites": [["K", "4c", 0, 0.281, 0.25], ["Gd", "4a", 0, 0, 0], ["Ni", "4c", 0, 0.5551, 0.25], ["O", "4c", 0, 0.9649, 0.25], ["O", "8f", 0, 0.3865, 0.5603]], "relaxed_in": "r²SCAN+U (U = 2.4 eV on Ni)", "starting_structure": "a calculated one from the Open Quantum Materials Database"}, "ground_state": {"method": "r²SCAN+U", "program": "dft", "energy_above_hull_meV_per_atom": 192, "magnetic_order": "antiferromagnetic"}, "notes_on_the_results": {"notes": ["No hyperfine field is given, since in our tests at Eu and Gd its contact part was 3 to 8 times the whole measured field.", "The remaining notes are on the crystal's structure and ground state.", "In rougher runs, whose k-points may differ, another magnetic order lies only 0.3 meV per Gd or Ni atom above the one that is given, and has a gap in r²SCAN+U that is about 0.6 eV narrower.", "The electrons with a U may settle in several states, and this is the lowest that a search found in this cell."]}, "run_times": {"this_property": ["r²SCAN single point (24 atoms, 24 k-points, spin-polarised): 1.9 min on 4 vCPUs (Intel Xeon).", "r²SCAN single point (24 atoms, 100 k-points, spin-polarised): 44 s on 16 vCPUs (AMD EPYC).", "r²SCAN single point with electric field gradients (24 atoms, 100 k-points, spin-polarised): 41 s on 16 vCPUs (AMD EPYC).", "Together these used 30 vCPU-minutes."]}}